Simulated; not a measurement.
{"formula": "Gd2WO6", "space_group": "C2/c", "property": "refractive index and optical absorption", "method": {"name": "r²SCAN by independent particles, moved to HSE06's gap, without excitons, local fields, phonons or spin–orbit coupling", "program": "dft", "known_error": "We have no test on magnets, and in our tests on 54 other crystals with direct gaps over 1.2 eV, it missed the refractive index measured below the gap by 3% on average."}, "notes": ["In a magnet one shift for all transitions is crude, and those within an ion's own shell, which colour many such crystals, are missing. If p, d or f levels of W form a band edge, spin–orbit coupling mixes them, which can brighten a weak or forbidden transition, though not one that parity forbids, and can shrink the spread between polarisations. r²SCAN misplaces the f levels of Gd, so the transitions from or to them are unreliable.", "The onsets share the error of HSE06's gap. In our tests on 35 oxides of early transition metals to which it gave over 4 eV, HSE06's gap was always wider than the measured one, mostly an edge of absorption, by 1.0 eV on average.", "Coordinates of k are in the reciprocal axes of the conventional cell.", "The remaining notes are on the crystal's structure and ground state.", "In a wide-gap oxide of Ti, V, Nb, Ta, Mo or W, the gap in r²SCAN is typically 0 to 15% below the measured edge of absorption, by our tests.", "r²SCAN can choose the wrong magnetic order, or give one to a crystal that really has none."], "caution": "The crystal's structure or ground state is in some doubt; see the notes after the results.", "values": {"refractive_index_at_long_wavelengths": 2.09, "electronic_permittivity": 4.38, "refractive_index_at_589_nm": 2.14, "refractive_index_at_589_nm_by_polarisation": {"along b": 2.1, "nearly perpendicular to the ab plane": 2.14, "at 7° from a": 2.19}, "birefringence_at_long_wavelengths": 0.077, "birefringence_at_589_nm": 0.086, "abbe_number": 33, "onset_of_direct_absorption_at_1_per_μm_eV": 4.6, "onset_above_band_gap_eV": 0.49, "onset_of_direct_absorption_at_10_per_μm_eV": 5.09, "direct_absorption_at_589_nm_per_μm": 0, "efficiency_of_an_ideal_solar_cell_0.5_μm_thick_by_direct_absorption_percent": 0.0}, "structure": {"cell": {"a": 16.426, "b": 11.174, "c": 5.424, "beta": 107.65}, "sites": [["Gd", "4e", 0, 0.1082, 0.25], ["Gd", "4e", 0, 0.6332, 0.25], ["Gd", "8f", 0.1715, 0.1155, 0.884], ["W", "8f", 0.1533, 0.3544, 0.4366], ["O", "8f", 0.0761, 0.238, 0.5804], ["O", "8f", 0.0802, 0.4658, 0.4826], ["O", "8f", 0.092, 0.0161, 0.0784], ["O", "8f", 0.1044, 0.2797, 0.1272], ["O", "8f", 0.2306, 0.295, 0.7328], ["O", "8f", 0.2328, 0.4478, 0.3604]], "relaxed_in": "r²SCAN", "starting_structure": "a calculated one from the Open Quantum Materials Database"}, "ground_state": {"method": "r²SCAN", "program": "dft", "energy_above_hull_meV_per_atom": 0, "magnetic_order": "antiferromagnetic", "kind_of_order_is_decided_in_this_method": false}, "notes_on_the_results": {"notes": ["Every transition is moved up by 1.08 eV, which makes the least direct gap 4.21 eV, as in HSE06. The band gap in HSE06 is 4.11 eV, and without phonons nothing is absorbed between the two.", "The transition across r²SCAN's least direct gap, at the zone-boundary point k = (1, 0, 0), is forbidden or nearly so: its Kane energy 2|p|²/m is under 0.01 eV. The first transition at that point whose mean Kane energy is 1 eV or more lies 1.96 eV higher.", "Direct absorption that is under 1 per μm, but can still matter in a thick piece, begins at the least direct gap of 4.21 eV.", "Some polarisation reaches 1 per μm at 4.59 eV, and at 4.67 eV all of them do, a spread of 0.08 eV. The first polarisation lies along a and the last at 28° from c, 78° apart. In between, the strongest absorption falls back to 2.0 per μm, at 4.67 eV.", "Up to 11 eV, the mean ε₂, smoothed by 0.1 eV, has a peak of 4.0 at 6.2 eV.", "The remaining notes are on the crystal's structure and ground state.", "The magnetic order is undecided, since the lowest states are too close to rank with confidence."]}, "run_times": {"this_property": ["HSE06 single point with band energies (36 atoms, 12 k-points, bands at 5 k-points, spin-polarised): 97 s on 16 vCPUs (AMD EPYC).", "r²SCAN single point with independent-particle optics (36 atoms, 105 k-points, 392 bands, k·p interpolation between the k-points, spin-polarised): 6.2 min on 16 vCPUs (AMD EPYC).", "r²SCAN single point with independent-particle optics (36 atoms, 105 k-points, 1 k-point for the optics, 172 empty bands, spin-polarised): 3.9 min on 16 vCPUs (AMD EPYC).", "Together these used 3.1 vCPU-hours."]}}